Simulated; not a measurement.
{"material": "Im-3m W(110) on Pm-3m PrCd(110)", "family": "joints between two conductors", "design": {"substrate": "PrCd", "film": "W", "fit": 1}, "method": "One abrupt interface between two stoichiometric slabs in vacuum, at 0 K, with the film strained to the substrate. Indices are on the axes of each space group's standard setting. Each crystal was relaxed beforehand in r²SCAN+rVV10 in VASP. The learned potential PET-MAD ranked its faces and endings, and with D3 chose the arrangement, and but for magnetic metals and some other magnets set the film's thinning and inner displacements and each slab's far face, which DFT holds as they are. r²SCAN+rVV10 in our DFT code (PAW, 480 eV, dipole correction) relaxed up to 6 Å on each side of the interface, and the same atoms of each slab alone, for up to three pairs of endings. The values are those of the pair with the highest work of separation less the cost of its two cuts, which is the potential's less what the bare slabs gain in DFT.", "check_against_measurements": {"summary": "The works were compared with published values for 30 pairs. The 6 pairs of solid elements, whose values rest on estimated surface energies, were 0.27 J/m² off (root mean square), but the 24 of a metal on a carbide, nitride or boride, mostly measured as liquid drops and then raised by 28% (the median by which the solid metals' calculated surface energies exceed their liquids' measured surface tensions), were 1.3 J/m² too high on average, and their differences hardly beat predicting none (1.15 against 1.26 J/m²). The work functions of 41 faces, nearly all of elements, were 0.31 eV off, and 0.11 eV too low on average. Works between other compounds, and the distance, are unchecked. About a fifth of the library was added after this comparison: most of its magnets, ordered alloys and semimetals, every crystal of over 24 atoms, and those with Pr, Nd or a noble gas.", "properties": {"work of separation": {"bar": "missed, with an error in a change of 1.18 J/m², against a bar of 0.45 and 1.44 for predicting no change", "least_change_taken_as_resolved": "1.45 J/m²"}, "contact potential": {"bar": "missed, with an error in a change of 0.41 eV, against a bar of 0.30 and 0.82 for predicting no change", "least_change_taken_as_resolved": "0.45 eV"}}}, "warnings": ["The 4f electrons of Pr are held in the core, as for a trivalent atom, by pslibrary's PAW files with an added f projector that was set by agreement with VASP.", "Nothing tests how far the two crystals would react in time, or whether this interface could be grown. Other faces, endings or oxygen contents can give very different values."], "substrate": {"formula": "PrCd", "space_group": "Pm-3m", "lattice_lengths_A": [3.85, 3.85, 3.85], "face": "(110)", "cells_in_the_ending": 1, "outer_planes_before_relaxing": "PrCd, PrCd at 2.7 Å", "on_the_relaxed_bare_face": "each element's outermost atom lies at a depth of 0.0 Å for Cd and 0.1 Å for Pr", "bare_work_function_eV": 3.54}, "film": {"formula": "W", "space_group": "Im-3m", "lattice_lengths_A": [3.159, 3.159, 3.159], "face": "(110)", "cells_in_the_ending": 1, "outer_planes_before_relaxing": "W, W at 2.2 Å", "note": "The lattice lengths are the unstrained crystal's, and the bare levels the strained film's.", "bare_work_function_eV": 5.01}, "fit": "6 cells of W(110) on 2 of PrCd(110), with [1-1-1] along [1-10], in 41.9 Å² and 56 atoms; the film is strained by −0.5% and −0.5% in the plane and +0.5% along its normal", "values": {"work_of_separation_J_per_m2": 3.0, "shortest_distance_across_A": 2.84, "contact_potential_eV": 1.47}, "standard_errors": {}, "definitions": {"work_of_separation_J_per_m2": "The energy to part the interface into two relaxed slabs, with the film still strained.", "shortest_distance_across_A": "The shortest distance between an atom of the substrate and one of the film.", "contact_potential_eV": "The film's work function less the substrate's, on the bare faces that join."}, "search": ["the learned potential PET-MAD, with D3's dispersion, relaxed 32 placings, and has a work of separation of 3.21 J/m² for this one", "PrCd ends, before relaxing and in one cell of its face, in PrCd, PrCd at 2.7 Å", "the potential has no spin, and was given La in place of Pr"], "other_endings": [], "bonding": "shortest distance across 2.84 Å (W–Pr, the film's atom first); contacts within 1.17 times their covalent radii and 0.7 Å of both atoms' shortest: W–Pr 11.9 per nm² at 2.84–3.51 Å, W–Cd 14.3 per nm² at 2.86–3.34 Å", "structure": {"cell_A": [[0.0, 5.444, 0.0], [-7.699, 0.0, 0.0], [0.0, 0.0, 38.4]], "symbols": "Pr Cd Pr Cd Pr Cd Pr Cd Pr Cd Pr Cd Pr Cd Pr Cd Pr Cd Pr Cd W W W W W W W W W W W W W W W W W W W W W W W W W W W W W W W W W W W W", "substrate_atoms": 20, "positions_from_the_learned_potential_A": [[-3.85, 5.44, 6.81], [-1.92, 2.72, 7.07], [-3.85, 2.72, 9.76], [-1.92, 0.0, 9.48], [-3.85, 0.0, 12.46], [-1.92, 2.72, 12.46], [-3.84, 3.02, 15.26], [-1.88, 0.38, 15.18], [-3.88, 5.04, 17.76], [-1.83, 2.21, 17.89], [-7.7, 5.44, 6.81], [-5.77, 2.72, 7.07], [-0.0, 2.72, 9.76], [-5.77, 0.0, 9.48], [0.0, 0.0, 12.46], [-5.77, 2.72, 12.46], [-0.0, 3.05, 15.22], [-5.81, 0.38, 15.14], [-7.7, 5.03, 17.88], [-5.87, 2.37, 17.93], [-6.42, 3.11, 31.59], [-5.14, 4.01, 29.42], [-6.43, 3.1, 27.19], [-5.14, 4.01, 24.94], [-6.41, 3.09, 22.69], [-5.16, 3.99, 20.48], [-1.29, 4.01, 31.59], [-0.01, 4.92, 29.42], [-1.3, 4.01, 27.19], [-0.01, 4.92, 24.94], [-1.3, 4.01, 22.71], [-0.01, 4.92, 20.61], [-3.86, 4.92, 31.59], [-2.57, 0.38, 29.42], [-3.86, 4.92, 27.19], [-2.58, 0.38, 24.94], [-3.86, 4.92, 22.71], [-2.56, 0.42, 20.47], [-6.42, 0.38, 31.59], [-5.14, 1.29, 29.42], [-6.43, 0.38, 27.19], [-5.14, 1.29, 24.95], [-6.42, 0.39, 22.72], [-5.14, 1.24, 20.47], [-1.29, 1.29, 31.59], [-0.01, 2.2, 29.42], [-1.3, 1.29, 27.19], [-0.01, 2.2, 24.94], [-1.3, 1.3, 22.7], [-0.01, 2.19, 20.42], [-3.86, 2.2, 31.59], [-2.57, 3.11, 29.42], [-3.86, 2.2, 27.19], [-2.58, 3.1, 24.95], [-3.85, 2.2, 22.7], [-2.58, 3.15, 20.48]], "relaxed_positions_A": [[-3.85, 5.44, 6.81], [-1.92, 2.72, 7.07], [-3.85, 2.72, 9.76], [-1.92, 0.0, 9.48], [-3.85, 0.0, 12.46], [-1.92, 2.72, 12.46], [-3.85, 2.77, 15.21], [-1.93, 0.09, 15.15], [-3.83, 5.19, 17.92], [-1.78, 2.37, 17.92], [-7.7, 5.44, 6.81], [-5.77, 2.72, 7.07], [-0.0, 2.72, 9.76], [-5.77, 0.0, 9.48], [0.0, 0.0, 12.46], [-5.77, 2.72, 12.46], [-0.0, 2.76, 15.19], [-5.74, 0.08, 15.11], [-7.63, 5.19, 17.84], [-5.86, 2.51, 17.99], [-6.46, 3.15, 31.65], [-5.18, 4.05, 29.49], [-6.46, 3.14, 27.25], [-5.18, 4.06, 25.01], [-6.46, 3.14, 22.76], [-5.21, 4.03, 20.53], [-1.32, 4.05, 31.65], [-0.04, 4.96, 29.49], [-1.33, 4.05, 27.25], [-0.05, 4.96, 25.01], [-1.33, 4.04, 22.77], [-0.05, 4.95, 20.66], [-3.89, 4.96, 31.65], [-2.61, 0.42, 29.49], [-3.9, 4.96, 27.25], [-2.61, 0.42, 25.01], [-3.9, 4.96, 22.77], [-2.58, 0.47, 20.55], [-6.46, 0.42, 31.65], [-5.18, 1.33, 29.49], [-6.46, 0.42, 27.25], [-5.18, 1.33, 25.01], [-6.46, 0.44, 22.77], [-5.19, 1.29, 20.54], [-1.32, 1.33, 31.65], [-0.04, 2.24, 29.49], [-1.33, 1.33, 27.25], [-0.05, 2.24, 25.01], [-1.34, 1.34, 22.76], [-0.05, 2.23, 20.46], [-3.89, 2.24, 31.65], [-2.61, 3.15, 29.49], [-3.9, 2.24, 27.25], [-2.62, 3.14, 25.01], [-3.9, 2.24, 22.76], [-2.62, 3.19, 20.53]], "largest_force_eV_per_A": 0.041}, "run_times": ["structure search with the learned potential PET-MAD and D3 (56 atoms): 63 s on 16 vCPUs (AMD EPYC).", "r²SCAN+rVV10 relaxation of a slab in our DFT code, 3 runs (20 to 56 atoms): 25 to 176 s each on 16 vCPUs (AMD EPYC, Intel Xeon).", "r²SCAN+rVV10 single point of a slab in our DFT code, 3 runs (20 to 56 atoms): 20 to 88 s each on 16 vCPUs (AMD EPYC, Intel Xeon)."]}